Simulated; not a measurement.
{"formula": "Sr2Pt4GaGe3", "space_group": "P-4m2", "property": "Bader charges", "method": {"name": "r²SCAN, with Bader's analysis of the density", "program": "our DFT code", "known_error": "In our tests on over 100 crystals, our DFT code's and VASP's mean charges of an element differed by 0.01 e in the median, and by about 0.3 e at most, in perchlorates, where our DFT code's match a calculation with all the electrons."}, "notes": ["Sites are numbered by element in the order of the structure's list, and are given only where an element's atoms differ by 0.05 e or more.", "A Bader charge is not an oxidation state: in a salt it's usually smaller, and in an alloy it also counts how the atoms share the space.", "Our own script averages the atoms' charges, and gives any maximum of the density on a bond between two like atoms of a non-metal or metalloid to those atoms.", "Electrons between the atoms, as in an electride, count as an atom's unless the density has a maximum there.", "The values leave out spin–orbit coupling."], "values": {"mean_charges_e": {"Sr": 1.43, "Pt": -1.08, "Ga": 0.52, "Ge": 0.31}, "charges_of_unlike_sites_e": {"Pt1": -0.85, "Pt2": -0.86, "Pt3": -1.3, "Ge1": 0.25, "Ge2": 0.34}, "mean_basin_volumes_Å3": {"Sr": 17.6, "Pt": 24.4, "Ga": 14.7, "Ge": 16.4}}, "structure": {"cell": {"a": 4.402, "c": 10.152}, "sites": [["Sr", "2g", 0, 0.5, 0.2519], ["Pt", "1a", 0, 0, 0], ["Pt", "1b", 0.5, 0.5, 0], ["Pt", "2g", 0, 0.5, 0.6266], ["Ga", "1c", 0.5, 0.5, 0.5], ["Ge", "1d", 0, 0, 0.5], ["Ge", "2g", 0, 0.5, 0.8744]], "relaxed_in": "r²SCAN", "starting_structure": "a calculated one from the Alexandria database"}, "ground_state": {"method": "r²SCAN", "program": "our DFT code", "energy_above_hull_meV_per_atom": 1, "magnetic_order": "none"}, "run_times": {"this_property": ["Our DFT code, r²SCAN single point with Bader charges (10 atoms, 432 k-points): 45 s on 4 vCPUs (AMD EPYC)."]}}